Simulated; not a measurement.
{"formula": "RbAuPaSe3", "space_group": "Cmcm", "property": "magnetic ground state among collinear orders", "method": {"name": "r²SCAN+rVV10", "program": "dft", "known_error": "On compounds of Ce, Yb and the actinides in our tests, it told rightly whether a magnet has a net moment or is an antiferromagnet in 29 of 41, and gave moments to 30 of 43 that have no magnetic order. Its competing phases and elements may have used any of our builds. Put on one zero, their energies agreed within 0.13 meV per atom in nine of ten, but about one magnetic run in fifty ended in another state."}, "notes": ["The moments are spins alone, and a site's is that within a sphere whose radius is about 0.4 of its atom's shortest bond.", "The values with spin–orbit coupling rest on a further run, with no atom moved and the spins started along c. All the others leave it out.", "Few compounds of Pa have been made, so a missing competing phase is likelier than usual.", "A partly filled 5f shell has several states in r²SCAN, and a calculation can end in one that is up to 0.1 eV per atom above the lowest, with another gap and another ranking of the magnetic orders.", "The moments on protactinium are the spins alone, without the orbital moment, which opposes the spin and is usually as large or larger. The real moments on protactinium, and their order, may be quite different, or they may vanish.", "The fillings of the 5f orbitals in these states weren't compared, so some of the difference between them may not be a coupling of the spins.", "r²SCAN puts the filled 5f levels of protactinium too high and the empty ones too low, so the real gap may be much wider than r²SCAN's.", "With spin–orbit coupling a gap in r²SCAN+rVV10 is usually too narrow, so it needn't be nearer the real one than the gap without."], "caution": "Some of these results are doubtful; see the notes after them.", "values": {"magnetic_order": "antiferromagnetic", "kind_of_order_is_decided_in_this_method": true, "net_moment_μB_per_formula_unit": 0.0, "site_moments_μB": {"Pa": [1.0, -1.0]}, "with_spin_orbit": {"sizes_of_spin_moments_μB": {"Pa": 0.9}}, "without_it_on_the_same_k_points": {"sizes_of_spin_moments_μB": {"Pa": 1.0}}, "list_of_orders": [{"order": "the ground state's order (spins opposed in all of the Pa–Pa pairs at 4.13 Å, all at 5.38 Å and half at 7.86 Å)", "energy_meV_per_magnetic_atom": -66}, {"order": "spins opposed in all of the Pa–Pa pairs at 4.13 Å, half at 5.38 Å and half at 7.86 Å", "energy_meV_per_magnetic_atom": -66}, {"order": "spins opposed in all of the Pa–Pa pairs at 4.13 Å, none at 5.38 Å and half at 7.86 Å", "energy_meV_per_magnetic_atom": -65}, {"order": "parallel spins", "energy_meV_per_magnetic_atom": 0}]}, "structure": {"cell": {"a": 4.225, "b": 14.919, "c": 10.817}, "sites": [["Rb", "4c", 0, 0.2516, 0.25], ["Au", "4c", 0, 0.5435, 0.25], ["Pa", "4a", 0, 0, 0], ["Se", "4c", 0, 0.9323, 0.25], ["Se", "8f", 0, 0.3705, 0.544]], "relaxed_in": "r²SCAN+rVV10", "starting_structure": "a guess, made by putting other elements into another crystal's structure, and relaxing or resizing it with learned potentials"}, "ground_state": {"method": "r²SCAN+rVV10", "program": "dft", "energy_above_hull_meV_per_atom": 48}, "notes_on_the_results": {"notes": ["By their coarse meshes of k-points, the list's energies can be several meV off.", "Spins are opposed in all of the Pa–Pa pairs at 4.22 Å and in all at 5.41 Å. The spins form alternating (112) layers, 3.2 Å apart.", "This is the lowest state found from ten collinear starts. The list's distances and energies, per Pa, are from rougher runs with fewer k-points, on the structure relaxed from parallel spins. With the two compared states relaxed and with the full k-points, this state lies 90 meV per Pa below parallel spins. The list leaves out further states, from +0.1 up. In the list, the state at 0 is a metal.", "The ground state's band edges weren't searched for again with spin–orbit coupling, so its gap with that may be too wide."]}}